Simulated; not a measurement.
{"formula": "Y3BiSe6", "space_group": "Cmc2_1", "property": "orbital make-up of the electronic states", "method": {"name": "r²SCAN+rVV10, with Löwdin's projections of the states", "program": "our DFT code", "known_error": "In our tests on 61 crystals, our DFT code and VASP agreed within 0.05 eV on a centre and 1 point on a share nine times in ten, but another choice of orbitals often changes a share by 10 to 60% of itself, and typically moves a centre by 0.1 eV, or by 0.3 for an early metal's d and 0.7 for a metal's p."}, "notes": ["Our DFT code projects the states on free atoms' orbitals, made orthogonal by Löwdin's method, and our own script averages over energy, so counts and shares are approximate.", "A shell's centre is the mean energy of the middle 80% of its filled states, over all its element's atoms, and its marks are the means around their 10% and 90% points. Its count includes its share of the bonds, so a formally empty shell has one too.", "Energies are from the valence-band top, and states are counted down to −17 eV. A shell may have gaps between its marks, so its centre is a mean and needn't be a level. Weight in a distant band can pull a mark far out, and the centre too.", "The shares of the highest filled and the lowest empty state are means over any states that are degenerate with them. Those within 0.3 eV can differ, since a flatter band nearby can outweigh that state.", "The rest of the states lies in shells that aren't named, such as most elements' outer s, or in no orbital, as between the atoms. Most metals' empty p shells aren't projected on, so their neighbours' counts and shares take in part of that weight.", "The d shell of Y is wide enough to take in part of the neighbours' states, so its weight in the filled states can be too high.", "These states are calculated without spin–orbit coupling, which would split Bi 6p and Se 4p.", "The remaining notes are on the crystal's structure and ground state.", "Without spin–orbit coupling, the gap in r²SCAN+rVV10 of a compound of Pb, Bi or Po can be far wider than the real one, as it is in PbTe and Bi₂Te₃.", "With spin–orbit coupling a gap in r²SCAN+rVV10 is usually too narrow, so it needn't be nearer the real one than the gap without."], "caution": "The crystal's structure or ground state is in some doubt; see the notes after the results.", "structure": {"cell": {"a": 11.021, "b": 13.909, "c": 7.077}, "sites": [["Y", "4a", 0, 0.0926, 0], ["Y", "8b", 0.185, 0.3992, 0.1018], ["Bi", "4a", 0, 0.3202, 0.6174], ["Se", "4a", 0, 0.2676, 0.234], ["Se", "4a", 0, 0.4926, 0.8714], ["Se", "8b", 0.1664, 0.0347, 0.2948], ["Se", "8b", 0.173, 0.2294, 0.8295]], "relaxed_in": "r²SCAN+rVV10", "starting_structure": "a calculated one from the Alexandria database"}, "values": {"filled_shells": {"Y 4d": {"electrons_per_atom": 1.8, "centre_eV": null, "lower_mark_eV": null, "upper_mark_eV": -0.9}, "Bi 6s": {"electrons_per_atom": 1.9, "centre_eV": -10.48, "lower_mark_eV": -13.7, "upper_mark_eV": -3.7}, "Bi 6p": {"electrons_per_atom": 2.3, "centre_eV": null, "lower_mark_eV": null, "upper_mark_eV": -1.6}, "Se 4p": {"electrons_per_atom": 4.7, "centre_eV": -2.22, "lower_mark_eV": -4.0, "upper_mark_eV": -0.7}}, "shares_within_0.3_eV_of_the_valence_band_top_percent": {"Se 4p": 84, "Y 4d": 7, "Bi 6s": 5, "Bi 6p": 1, "the rest": 2}, "shares_within_0.3_eV_of_the_conduction_band_bottom_percent": {"Bi 6p": 39, "Y 4d": 30, "Se 4p": 23, "the rest": 8}, "shares_of_the_highest_filled_state_percent": {"Se 4p": 92, "Y 4d": 6, "the rest": 1}, "shares_of_the_lowest_empty_state_percent": {"Bi 6p": 36, "Y 4d": 32, "Se 4p": 25, "the rest": 8}}, "ground_state": {"method": "r²SCAN+rVV10", "program": "our DFT code", "energy_above_hull_meV_per_atom": 71, "magnetic_order": "none"}, "notes_on_the_results": {"notes": ["Part of Y 4d lies far down, among the s bands, which pull its lower mark down to −11.2 eV, and can pull its centre too, which comes out at −3.15 eV, so neither is given as a value.", "Part of Bi 6p lies far down, among the s bands, which pull its lower mark down to −10.6 eV, and can pull its centre too, which comes out at −3.98 eV, so neither is given as a value.", "The remaining notes are on the crystal's structure and ground state.", "The ground state's band edges weren't searched for again with spin–orbit coupling, so its gap with that may be too wide."]}, "run_times": {"this_property": ["Our DFT code, r²SCAN+rVV10 single point with density of states (20 atoms, 36 k-points, 392-point k-mesh for the density of states): 3.6 min on 16 vCPUs (Intel Xeon)."]}}